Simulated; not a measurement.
{"formula": "Mg4Rh5Sn", "space_group": "P4/mmm", "property": "optical response and colour of a metal", "method": {"name": "r²SCAN", "program": "dft", "known_error": "In our tests on 21 metals, its reflectance near 633 nm missed the measured one by 4 percentage points in the median, but by 19 to 28 in copper, TiN and AuAl₂, and in an earlier test by 38 in VN."}, "notes": ["The spectrum is that of independent particles, without local fields or spin–orbit coupling. The free electrons' damping isn't calculated, but taken as 0.1 eV. The transitions between bands are smeared by 0.1 eV, and their lifetimes, which would smooth peaks and dips, are left out.", "A reflectance is a flat surface's at normal incidence, and the colour is that of its mirror reflection in daylight. They and ε are means over polarisations. The film is free-standing and has that mean ε, and the sunlight is AM1.5G. The sphere is far smaller than the wavelength, and a value for a range is a mean over photon energy.", "The lowest plasmon is taken as the first energy at which ε₁ rises through zero with an ε₂ under 2, or under 5 if that zero is sharp. The strongest peak of energy loss can lie far higher. Over 8 eV ε₁ often grazes zero, so the plasmon can be many eV wide, and another zero could have counted. Its energy hasn't been tested against measurement."], "structure": {"cell": {"a": 3.129, "c": 15.486}, "sites": [["Mg", "2g", 0, 0, 0.0981], ["Mg", "2g", 0, 0, 0.2925], ["Rh", "1c", 0.5, 0.5, 0], ["Rh", "2h", 0.5, 0.5, 0.1966], ["Rh", "2h", 0.5, 0.5, 0.4004], ["Sn", "1b", 0, 0, 0.5]], "relaxed_in": "r²SCAN", "starting_structure": "a calculated one from the Alexandria database"}, "values": {"unscreened_plasma_energy_of_free_electrons_eV": 5.26, "least_unscreened_plasma_energy_over_polarisations_eV": 4.09, "polarisation_of_plasmon_and_onset": "across c", "lowest_plasmon_eV": 15.97, "interband_onset_eV": null, "reflectance_percent": {"450 nm": 48, "550 nm": 58, "633 nm": 59, "650 nm": 58}, "permittivity_at_633_nm": {"ε1": -5.7, "ε2": 16}, "interband_ε2": {"0.5 eV": 62, "0.75 eV": 38, "1 eV": 23, "1.25 eV": 20, "1.5 eV": 17, "2 eV": 15, "3 eV": 8.5, "5 eV": 6.9}, "plasmonic_quality_−ε1/ε2_at_633_nm": 0.35, "colour_CIELAB": {"L*": 80, "a*": -2, "b*": 9, "C*": 9}, "sunlight_absorbed_by_an_opaque_piece_percent": 37, "daylight_through_a_10_nm_film_percent": 32, "width_of_hyperbolic_range_eV": 0.0, "absorption_of_a_small_sphere_in_water_um2_per_um3": {"400 to 700 nm": 24, "700 to 1350 nm": 6.5}, "mean_interband_ε2_from_800_to_2500_nm": 30}, "ground_state": {"method": "r²SCAN", "program": "dft", "energy_above_hull_meV_per_atom": 75, "magnetic_order": "none"}, "notes_on_the_results": {"notes": ["The free electrons' plasma energy is 5.26 eV (5.8 across c and 4.1 along c). The plasmon is given for light polarised across c, where the crystal conducts best. That polarisation's ε₁ first rises through zero at 4.16 eV, but with an ε₂ of 5.6 that is too damped to count as a plasmon. The lowest zero that is sharp, or has little loss, is the plasmon at 15.97 eV.", "Up to 8 eV, the mean ε₂ of the transitions between bands has a local peak of 7.9 at 4.9 eV. For light polarised across c, the ε₂ of the transitions between bands is already over 1 at 0.3 eV, the lowest energy that is looked at, so no onset is given. A clear window, in which it stays under 1 just above the plasmon, is looked for only where the plasmon lies under 5 eV.", "At 633 nm, depending on the polarisation, it reflects 56% across c and 63% along c, a contrast of 7 points.", "Between 0.5 and 5 eV, a small sphere of it in water absorbs with its most prominent peak at 4.12 eV, where its cross-section for each volume is 58 μm² per μm³ and ε is −0.18 + 5.5i. The sphere's plasmon needs ε₁ near −3.5 and a small ε₂.", "From 6.14 eV to 6.54 eV, ε₁ is negative for one polarisation and positive for another, and that is the widest of several such stretches. But to count as hyperbolic it has to be larger in size than ε₂ in both, and no such range is 0.05 eV wide. Within that stretch it comes nearest at 6.51 eV, where ε is 0.32 + 6.0i across c and −0.18 + 4.6i along c."]}, "run_times": {"this_property": ["r²SCAN single point with independent-particle optics (10 atoms, 392 k-points, 143 bands, k·p interpolation between the k-points): 2.0 min on 4 vCPUs (AMD EPYC)."]}}